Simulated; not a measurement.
{"formula": "Na2Mn2As2O", "space_group": "I4/mmm", "property": "magnetic ground state among collinear orders", "method": {"name": "r²SCAN", "program": "dft", "known_error": "On metals of V to Ni other than oxides and halides in our tests, it told rightly whether a magnet has a net moment or is an antiferromagnet in 82 of 96, made strong magnets' net moments 14% too large on average, and gave moments to 13 of 22 that have no magnetic order. Its competing phases and elements may have used any of our builds. Put on one zero, their energies agreed within 0.13 meV per atom in nine of ten, but about one magnetic run in fifty ended in another state."}, "notes": ["The moments are spins alone, and a site's is that within a sphere whose radius is about 0.4 of its atom's shortest bond.", "Plain r²SCAN's moments in the antiferromagnetic metals that we tested were about right where the measured ones are large, but 1 to 2 μB too high where those are about 2 μB or less. Plain r²SCAN also gives moments, small or large, to many metals that have no magnetic order."], "caution": "Some of these results are doubtful; see the notes after them.", "structure": {"cell": {"a": 4.125, "c": 14.47}, "sites": [["Na", "4e", 0, 0, 0.1724], ["Mn", "4c", 0, 0.5, 0], ["As", "4e", 0, 0, 0.3847], ["O", "2a", 0, 0, 0]], "relaxed_in": "r²SCAN", "starting_structure": "a calculated one from the Alexandria database"}, "values": {"magnetic_order": "antiferromagnetic", "kind_of_order_is_decided_in_this_method": true, "net_moment_μB_per_formula_unit": 0.0, "site_moments_μB": {"Mn": [3.45, -3.45], "O": [0.07, -0.07, 0.0]}, "list_of_orders": [{"order": "the ground state's order (spins opposed in half of the Mn–Mn pairs at 2.93 Å, half at 4.15 Å and half at 7.26 Å)", "energy_meV_per_magnetic_atom": -24}, {"order": "spins opposed in all of the Mn–Mn pairs at 2.93 Å, none at 4.15 Å and all at 7.26 Å", "energy_meV_per_magnetic_atom": -5.5}, {"order": "spins opposed in all of the Mn–Mn pairs at 2.93 Å, none at 4.15 Å and none at 7.26 Å", "energy_meV_per_magnetic_atom": -5.5}, {"order": "parallel spins", "energy_meV_per_magnetic_atom": 0}, {"order": "spins opposed in half of the Mn–Mn pairs at 2.93 Å, all at 4.15 Å and all at 7.26 Å", "energy_meV_per_magnetic_atom": 112}]}, "ground_state": {"method": "r²SCAN", "program": "dft", "energy_above_hull_meV_per_atom": 102}, "notes_on_the_results": {"notes": ["By their coarse meshes of k-points, the list's energies can be several meV off.", "Spins are opposed in half of the Mn–Mn pairs at 2.92 Å and in half at 4.13 Å. The pairs that O bridges at over 140° are Mn–O–Mn at 4.13 Å (180°), all parallel.", "This is the lowest state found from eight collinear starts. The list's distances and energies, per Mn, are from rougher runs with fewer k-points, on the structure relaxed from parallel spins. With the two compared states relaxed and with the full k-points, this state lies 29 meV per Mn below parallel spins. The list leaves out further states, from +25 up.", "In its magnetic order, a distortion shifts atoms by up to 0.02 Å, which is averaged out in the structure that is given. Before that averaging, Mn has 2 O at 2.04 and 2.08 Å."]}}